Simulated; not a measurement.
{"formula": "Ag2HfTe3", "space_group": "C2/m", "property": "Bader charges", "method": {"name": "r²SCAN+rVV10, with Bader's analysis of the density", "program": "our DFT code", "known_error": "In our tests on over 100 crystals, our DFT code's and VASP's mean charges of an element differed by 0.01 e in the median, and by about 0.3 e at most, in perchlorates, where our DFT code's match a calculation with all the electrons."}, "notes": ["Sites are numbered by element in the order of the structure's list, and are given only where an element's atoms differ by 0.05 e or more.", "A Bader charge is not an oxidation state: in a salt it's usually smaller, and in an alloy it also counts how the atoms share the space.", "Our own script averages the atoms' charges, and gives any maximum of the density on a bond between two like atoms of a non-metal or metalloid to those atoms.", "The values leave out spin–orbit coupling.", "The remaining notes are on the crystal's structure and ground state.", "r²SCAN+rVV10 puts Cu's and Ag's filled d levels too high, so such a compound's gap is typically 0.6 to 1.1 eV too narrow, and can close.", "With spin–orbit coupling a gap in r²SCAN+rVV10 is usually too narrow, so it needn't be nearer the real one than the gap without."], "values": {"mean_charges_e": {"Ag": 0.06, "Hf": 1.79, "Te": -0.64}, "charges_of_unlike_sites_e": {"Ag1": 0.01, "Ag2": 0.1, "Te1": -0.69, "Te2": -0.74, "Te3": -0.48}, "mean_basin_volumes_Å3": {"Ag": 21.6, "Hf": 15.1, "Te": 35.6}}, "structure": {"cell": {"a": 20.942, "b": 4.199, "c": 7.515, "beta": 92.65}, "sites": [["Ag", "4i", 0.0392, 0, 0.1588], ["Ag", "4i", 0.2924, 0, 0.5482], ["Hf", "4i", 0.353, 0, 0.9353], ["Te", "4i", 0.0976, 0, 0.8335], ["Te", "4i", 0.2426, 0, 0.1958], ["Te", "4i", 0.4217, 0, 0.627]], "relaxed_in": "r²SCAN+rVV10", "starting_structure": "a calculated one, made by putting other elements into a structure from the Materials Project or the Crystallography Open Database and relaxing it with the learned potential PET-OMat"}, "ground_state": {"method": "r²SCAN+rVV10", "program": "our DFT code", "energy_above_hull_meV_per_atom": 23, "magnetic_order": "none"}, "run_times": {"this_property": ["Our DFT code, r²SCAN+rVV10 single point with Bader charges (12 atoms, 135 k-points): 20 s on 16 vCPUs (AMD EPYC)."]}}